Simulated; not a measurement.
{"formula": "Sc6Cu2In", "space_group": "Immm", "property": "plasma frequency and Fermi velocity", "method": {"name": "r²SCAN", "program": "The DFT code and BoltzTraP2 26.3.1", "known_error": "In our tests on 28 metals, its plasma frequencies missed the measured ones by 13% in the median and were mostly too high, most of all in the magnets Fe and FeSn, at 1.7 and 2.6 times the measured."}, "notes": ["BoltzTraP2 interpolated the bands from 677 irreducible k-points. The sums over the Fermi surface are at 300 K, without spin–orbit coupling. The plasma frequency is Drude's, unscreened. All electrons are taken to have one mean free path λ, which isn't calculated. Correlations that make electrons heavier are left out.", "These are the figures of the magnetic order that is given, and can change much with that order."], "caution": "The crystal's structure or ground state is in some doubt; see the notes after the results.", "values": {"plasma_frequency_eV": 1.28, "rms_fermi_velocity_1e5_m_per_s": 1.48, "resistivity_times_mean_free_path_1e-16_ohm_m2": 49.0, "lowest_plasma_frequency_eV": 1.17, "highest_plasma_frequency_eV": 1.46, "resistivity_times_mean_free_path_along_best_axis_1e-16_ohm_m2": 41.3, "resistivity_times_mean_free_path_along_worst_axis_1e-16_ohm_m2": 57.0, "spin_polarisation_of_current_percent": 25}, "structure": {"cell": {"a": 8.988, "b": 8.943, "c": 9.497}, "sites": [["Sc", "8l", 0, 0.2068, 0.1812], ["Sc", "8m", 0.2889, 0, 0.2345], ["Sc", "8n", 0.3122, 0.2883, 0], ["Cu", "4e", 0.1395, 0, 0], ["Cu", "4i", 0, 0, 0.3736], ["In", "2b", 0, 0.5, 0.5], ["In", "2d", 0.5, 0, 0.5]], "relaxed_in": "r²SCAN", "starting_structure": "a calculated one from the Alexandria database"}, "ground_state": {"method": "r²SCAN", "program": "dft", "energy_above_hull_meV_per_atom": 33, "magnetic_order": "ferromagnetic", "kind_of_order_is_decided_in_this_method": false}, "notes_on_the_results": {"notes": ["The plasma frequency is 1.46 eV along c, 1.19 along b and 1.17 along a, with a root mean square of 1.28.", "The resistivity times λ is 41.3 × 10⁻¹⁶ Ω m² along c, 51.4 along b and 57.0 along a, with a harmonic mean of 49.0.", "The mean plasma frequency is 1.01 eV for the majority spin and 0.78 eV for the minority spin, which add in squares. In these sums the two spins have 0.40 and 0.20 states per eV and atom, with root-mean-square velocities of 1.44 and 1.56 × 10⁵ m/s. With one relaxation time, the current's spin polarisation is 25%, in favour of the majority spin.", "The remaining notes are on the crystal's structure and ground state.", "The magnetic order is undecided, since the lowest states are too close to rank with confidence. DFT often gives a metal weak moments that the real one lacks, so this one's may not be real."]}, "run_times": {"this_property": ["r²SCAN single point with band energies, 8 runs (18 atoms, 256 k-points, spin-polarised): from 44 s (bands at 102 k-points) to 3.1 min (bands at 320 k-points) on 16 vCPUs, summing to 15 min.", "BoltzTraP2, band interpolation and Boltzmann transport, 4 runs (18 atoms, 25 bands): from 6 s (244 irreducible k-points) to 10 s (677 irreducible k-points) on 4 vCPUs (AMD EPYC), summing to 31 s.", "Together these used 4.1 vCPU-hours."]}}